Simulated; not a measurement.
{"formula": "MgTe", "space_group": "F-43m", "property": "point defect", "of": {"defect": "Zn on Mg's site"}, "method": {"name": "r²SCAN+rVV10 supercell at one k-point, searched from several starting structures in PBEsol, corrected for its size, and set against HSE06's band edges", "program": "VASP 6.6.1, with our DFT code for the band edges and the permittivity, and pydefect 0.10.1 for the correction", "known_error": "This sort of defect wasn't checked systematically, but donors' levels deeper than 0.1 eV were 0.4 eV from measured ones on average, and anion vacancies' 0.6 eV, and localised holes were up to 0.8 eV too deep; formation energies were 0.5 eV off for Schottky and Frenkel pairs, nearly all in halides, and a like calculation of neutral oxygen vacancies was 0.8 eV off."}, "notes": ["Charges from +2 to −2 were calculated, in a supercell of 54 atoms whose images lie 13.7 Å apart. There, at one mean-value k-point, away from Γ, VASP relaxed 16 defect structures with PBEsol, and then, with r²SCAN+rVV10, the best at each charge that the defect held. A relaxation stops, often at its first step in the second functional, once it is predicted to gain under 4 meV more in the first or 8 meV in the second, and that gain is counted. One that runs out of steps may have up to 50 meV left. The size correction (after Kumagai and Oba) uses a static permittivity of 7.2.", "The remaining notes are on the crystal's structure and ground state.", "The gap in r²SCAN+rVV10 is typically 20 to 30% too narrow, by our tests.", "With spin–orbit coupling a gap in r²SCAN+rVV10 is usually too narrow, so it needn't be nearer the real one than the gap without."], "caution": "Some of these results are doubtful; see the notes after them.", "values": {"host_band_gap_eV": 3.33, "stable_charges": [1, 0], "transition_levels": [{"charges": "+1/0", "above_valence_band_eV": 0.06, "below_conduction_band_eV": 3.27}], "formation_energy_with_fermi_level_at_valence_band_top_eV": {"+2": 0.66, "+1": 0.1, "0": 0.15, "-1": 3.97, "-2": 6.95}, "formation_energy_with_fermi_level_in_mid_gap_eV": 0.15, "growth_for_these_energies": {"favours_the_defect": "most", "chemical_potentials_from_elements_at_0_K_eV": {"Zn": 0.0, "Mg": -0.99}, "in_equilibrium_with": ["solid ZnTe from the Materials Project"]}, "unpaired_electrons": {"+1": 1, "0": 0}}, "structure": {"cell": {"a": 6.441}, "sites": [["Mg", "4a", 0, 0, 0], ["Te", "4c", 0.25, 0.25, 0.25]], "relaxed_in": "r²SCAN+rVV10", "starting_structure": "a calculated one from the Open Quantum Materials Database"}, "ground_state": {"method": "r²SCAN+rVV10", "program": "our DFT code", "energy_above_hull_meV_per_atom": 0, "magnetic_order": "none"}, "notes_on_the_results": {"notes": ["Aligned by the mean electrostatic potential, HSE06's valence-band top lies 0.27 eV below r²SCAN+rVV10's, and its conduction-band bottom 0.02 eV below r²SCAN+rVV10's, whose gap is 3.08 eV with the supercell's settings. These values leave out spin–orbit coupling, which narrows the ground state's gap by 0.26 eV. Unless it is said below, a deep level stays put while those edges move, so its depth changes by that edge's shift.", "At the level (+1/0) the hole is localised on a single Te (one with 3 Mg and 1 Zn neighbours), though it is at the point of spreading. Its energy is taken from the orbital that it empties, in the distorted cell with that orbital filled, since r²SCAN would spread it out, and moves with the valence-band top from r²SCAN to HSE06. In our tests holes that spread this far over their neighbours came out 0.2 to 0.3 eV too deep in a cell of the usual size. No negative state was found to be stable in the gap (though the crossing (0/−2) lies only 0.07 eV inside the conduction band).", "At a charge of 0, it has 4 Te at 2.67 Å, where Mg had 4 Te at 2.79 Å. At a charge of +1 the defect has the localised hole. 36% of its orbital is on one Te, with 30% in all on three more Te, up to 4.6 Å away. The first Te's bond to Zn, of 2.66 Å, lengthens by 0.05 Å, and its 3 bonds to Mg, of 2.81 Å, lengthen by between 0.05 and 0.31 Å.", "At a charge of −2 it or the atoms near it can rearrange, but the best such structure that was found misses being stable by 0.13 eV where it comes nearest: it has 3 Mg at 2.82 to 2.91 Å and 3 Te at 2.85 Å, where Mg had 4 Te at 2.79 Å (of which 1 Te is now 4.75 Å away), and lies 2.0 Å off the site.", "These further numbers aren't settled. The distortion that traps the hole costs 0.34 eV, so that its light would peak at 2.93 eV.", "At a charge of +1 the hole is no deeper than so loose a carrier can come out too deep, so it may not be localised at all. The level (+1/0) lies so near the valence-band top that the charge +1 may not be stable. An electron that might trap itself beside it wasn't sought. Only the nearest neighbours are listed, so longer bonds may be left out. HSE06 often makes so wide a gap too narrow, by a few tenths of an eV or, in the widest, by over 2 eV, so levels may lie further from one edge or both than is given, and one just inside the true gap may be missed. The edges' error also passes into the formation energies of charged states, and of those with a shallow or localised carrier."]}, "run_times": {"this_property": ["Our DFT code, r²SCAN single point, 2 runs (2 atoms): 3 s (5×5×5 k-mesh) and 4 s (8×8×8 k-mesh) on 4 vCPUs (Intel Xeon).", "Our DFT code, r²SCAN single point with band energies, 3 runs (2 atoms): from 3 s (5×5×5 k-mesh, bands at 11 k-points) to 6 s (7×7×7 k-mesh, bands at 4 k-points) on 4 vCPUs, summing to 13 s.", "Our DFT code, HSE06 single point (2 atoms, 4×4×4 k-mesh): 6 s on 16 vCPUs (AMD EPYC).", "Our DFT code, r²SCAN DFPT Γ-point phonons, permittivity and Born charges with their ground state (2 atoms, 5×5×5 k-mesh, further k-points of its own for the field's response): 11 s on 4 vCPUs (AMD EPYC).", "pydefect, finite-size charge corrections, 20 runs: 2 to 3 s each on 4 vCPUs, summing to 49 s.", "Its runs, timed or not, include those on the perfect crystal, and any on an element, but not those behind its hull of competing phases."]}}